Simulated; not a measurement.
{"formula": "Ti4O3N", "space_group": "Pm-3m", "property": "dilute substitutional solute", "of": {"solute": "Cu"}, "method": {"name": "r²SCAN supercell, relaxed in a fixed cell and corrected for its strain", "program": "dft", "known_error": "In pure non-magnetic metals, plain r²SCAN missed 22 measured heats of solution by 0.13 eV on average and up to 0.5, 32 changes of volume by 0.6 Å³ and up to 3.8, with transition metals' the worst, and 18 bindings with a vacancy by 0.07 eV and up to 0.2, and all three heats at saturation were 0.3 to 0.7 eV too high; no compound was checked; no magnet was checked in this functional."}, "notes": ["Those differ slightly, which adds to the error of any difference between the runs, and can by itself fail a check.", "One atom of Cu took the place of one of Ti or N or O in a ferrimagnetic supercell of 72 atoms that repeats every 9.5 Å, and the atoms were relaxed in the fixed cell. Each of four unlike sites was calculated.", "No site between the atoms was calculated. Each relaxation kept its starting symmetry, so a lower form with less would have been missed. Zero-point motion and the entropy of vibrations are left out.", "An element's sites are numbered in the order in which the structure lists them.", "The remaining notes are on the crystal's structure and ground state.", "Without a U, r²SCAN can turn an insulating oxide or halide with moments into a metal.", "r²SCAN can give a metal moments that are too large, or that the real one lacks, and can choose the wrong order."], "values": {"heat_of_solution_from_its_element_eV": null, "heat_of_solution_at_saturation_eV": null, "change_of_volume_Å3_per_solute_atom": null}, "structure": {"cell": {"a": 4.262}, "sites": [["Ti", "1a", 0, 0, 0], ["Ti", "3c", 0, 0.5, 0.5], ["O", "3d", 0.5, 0, 0], ["N", "1b", 0.5, 0.5, 0.5]], "relaxed_in": "r²SCAN", "starting_structure": "an ordered model of a disordered alloy, made by putting other elements into a structure from the Materials Project or the Crystallography Open Database and relaxing it with the learned potential PET-OMat"}, "ground_state": {"method": "r²SCAN", "program": "dft", "energy_above_hull_meV_per_atom": 207, "magnetic_order": "ferrimagnetic"}, "notes_on_the_results": {"notes": ["With the Cu on Ti1, a check fails. The crystal itself has a lower form, into which the defect lets it relax. With the atom put back, the supercell of 72 atoms relaxes to 15 meV per atom under the crystal, or 1.10 eV in all. There Ti has moved furthest, by 0.28 Å, and to within 0.1 Å the space group is R-3. It changes the moments of atoms over 5.2 Å away by up to 0.7 μB, so the supercell has left the crystal's magnetic state. With the Cu on Ti2, a check fails. The crystal itself has a lower form, into which the defect lets it relax. With the atom put back, the supercell of 72 atoms relaxes to 23 meV per atom under the crystal, or 1.65 eV in all. There Ti has moved furthest, by 0.27 Å, and to within 0.1 Å the space group is P-1. It changes the moments of atoms over 5.2 Å away by up to 0.9 μB, so the supercell has left the crystal's magnetic state. So the numbers below are only as calculated, and none counts as a value.", "Its heat of solution on Ti1 is 1.59 eV, counted from fcc Cu (space group Fm-3m). That is for the growth of the host that favours the solute most, with a chemical potential, counted from the element at 0 K, of −1.00 eV for Ti, in equilibrium with solid TiN from the Materials Project and solid Ti₂O₃ from the Materials Project. It would be 2.01 eV on Ti2, 2.84 eV on N and 3.04 eV on O, in the growth that favours each. So those differences aren't site preferences. In a growth in which the host is poorest in Ti, the Cu prefers the site of Ti1 to that of N by 1.28 eV. In a growth in which the host is poorest in N, the Cu prefers the site of Ti1 to that of N by 1.21 eV. In a growth in which the host is poorest in O, the Cu prefers the site of Ti1 to that of N by 1.21 eV. None of the compounds of Cu that were calculated would form first in that growth, so the heat at saturation is the same. The higher that is, the less dissolves. The host lies 207 meV per atom above its competing phases, which set the chemical potentials. Its own atoms' are on average that much higher, and one element's may be several times that, which would shift the heats.", "Relaxing moves the nearest atoms: 6 O by 0.11 Å outwards on average. By the cell's stress and the host's bulk modulus, each atom of Cu would shrink the crystal by 0.8 Å³, or 8% of a mean atom's volume. The Cu has next to no moment. It changes the crystal's net moment by −1.30 μB.", "With the Cu on N, a check fails. The crystal itself has a lower form, into which the defect lets it relax. With the atom put back, the supercell of 72 atoms relaxes to 24 meV per atom under the crystal, or 1.72 eV in all. There Ti has moved furthest, by 0.28 Å, and to within 0.1 Å the space group is R-3. It changes the moments of atoms over 5.2 Å away by up to 1.3 μB, so the supercell has left the crystal's magnetic state. With the Cu on O, a check fails. The crystal itself has a lower form, into which the defect lets it relax. With the atom put back, the supercell of 72 atoms relaxes to 25 meV per atom under the crystal, or 1.77 eV in all. There Ti has moved furthest, by 0.28 Å, and to within 0.1 Å the space group is R-3. That bears on no value, but does on any figure above for that site or pair."]}, "run_times": {"this_property": ["Choice of a supercell: 2 s on 16 vCPUs (Intel Xeon).", "r²SCAN single point, 19 runs: from 48 s (72 atoms, 3×3×3 k-mesh, spin-polarised) to 12 min (72 atoms, 6×6×6 k-mesh, spin-polarised) on 16 vCPUs (AMD EPYC), summing to 66 min.", "r²SCAN relaxation in a fixed cell, 3 runs (72 atoms, 3×3×3 k-mesh, spin-polarised): from 2.2 min (11 steps) to 4.7 min (8 steps) on 16 vCPUs (AMD EPYC), summing to 9.5 min.", "r²SCAN relaxation in a fixed cell, 7 runs (72 atoms, 3×3×3 k-mesh, spin-polarised): from 9.7 min (8 steps) to 51 min (14 steps) on 16 vCPUs (AMD EPYC), summing to 2.7 h.", "r²SCAN relaxation in a fixed cell (72 atoms, 3×3×3 k-mesh, spin-polarised, 6 steps): 54 min on 32 vCPUs (AMD EPYC).", "r²SCAN relaxation in a fixed cell, with its SCF unconverged (72 atoms, 3×3×3 k-mesh, spin-polarised): 9.5 min on 16 vCPUs (AMD EPYC).", "Together these used 95 vCPU-hours.", "Its runs, timed or not, include those on the perfect crystal, but not any shared ones behind its elements' energies and its competing phases."]}}